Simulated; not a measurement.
{"formula": "PdSe2O5", "space_group": "C2/c", "property": "point defect", "of": {"defect": "O vacancy", "site": ["O", "8f", 0.1296, 0.2299, 0.1266]}, "method": {"name": "r²SCAN+rVV10 supercell at one k-point, searched from several starting structures in PBEsol, corrected for its size, and set against HSE06's band edges", "program": "VASP 6.6.1, with our DFT code for the band edges and the permittivity, and pydefect 0.10.1 for the correction", "known_error": "Seven anion vacancies' levels were 0.6 eV from measured ones on average; formation energies were 0.5 eV off for Schottky and Frenkel pairs, nearly all in halides, and a like calculation of neutral oxygen vacancies was 0.8 eV off."}, "notes": ["In such a compound of Pd, HSE06's gap may be too wide as well as too narrow, and the levels' depths err with it. The edges' error also passes into the formation energies of charged states, and of those with a shallow or localised carrier.", "The remaining notes are on the crystal's structure and ground state.", "In our tests on compounds of Rh, Ir, Pd, Pt or Au with oxygen or a halogen, the gap in r²SCAN+rVV10 was typically 30 to 50% narrower than HSE06's, which may itself be too wide."], "caution": "Some of these results are doubtful; see the notes after them.", "values": {"host_band_gap_eV": 2.85, "stable_charges": [0], "further_charges_may_be_stable": true, "transition_levels": [], "formation_energy_with_fermi_level_at_valence_band_top_eV": {"0": 0.65}, "formation_energy_with_fermi_level_in_mid_gap_eV": 0.65, "growth_for_these_energies": {"chemical_potentials_from_elements_at_0_K_eV": {"O": -0.94}, "in_equilibrium_with": ["solid SeO₂ from the Materials Project", "solid PdSe from the Materials Project"]}}, "structure": {"cell": {"a": 12.172, "b": 5.598, "c": 7.065, "beta": 107.59}, "sites": [["Pd", "4a", 0, 0, 0], ["Se", "8f", 0.1397, 0.4115, 0.3208], ["O", "4e", 0, 0.5509, 0.25], ["O", "8f", 0.1296, 0.2299, 0.1266], ["O", "8f", 0.1292, 0.2314, 0.5076]], "relaxed_in": "r²SCAN+rVV10", "starting_structure": "a measured one from the Crystallography Open Database"}, "ground_state": {"method": "r²SCAN+rVV10", "program": "our DFT code", "energy_above_hull_meV_per_atom": 0, "magnetic_order": "none"}, "notes_on_the_results": {"notes": ["Charges from +2 to 0 were calculated, in a supercell of 80 atoms whose images lie 10.4 Å apart. There, at one mean-value k-point, away from Γ, VASP relaxed eight defect structures with PBEsol, and then, with r²SCAN+rVV10, the best at each charge that the defect held. A relaxation stops, often at its first step in the second functional, once it is predicted to gain under 4 meV more in the first or 8 meV in the second, and that gain is counted. One that runs out of steps may have up to 50 meV left. The size correction (after Kumagai and Oba) uses a static permittivity of 5.7 to 8.3 by axis. Of three sites it is on the one that is lowest at a charge of +2, by 0.18 and 0.28 eV in PBEsol. Its other charges were started only there, and on another site its levels may differ.", "Aligned by the mean electrostatic potential, HSE06's valence-band top lies 0.97 eV below r²SCAN+rVV10's, and its conduction-band bottom 0.70 eV above r²SCAN+rVV10's, whose gap is 1.19 eV with the supercell's settings. Unless it is said below, a deep level stays put while those edges move, so its depth changes by that edge's shift.", "The defect is neutral at every Fermi level, with no level in the gap.", "At a charge of 0, its nearest Se (at first 1.68 Å away) moves about 0.8 Å inwards, and its nearest Pd (at first 2.02 Å away) moves about 0.05 Å outwards.", "By these energies the crystal can't form from O₂ at 1000 K and 1 bar (−1.10 eV for O), so the growth that needs the least of that gas is taken, whether or not it is the best.", "No run was made at a negative charge, since the search stops where PBEsol shows no level of the defect's own for more electrons, so such a state isn't ruled out."]}, "run_times": {"this_property": ["Our DFT code, r²SCAN single point, 2 runs (16 atoms): 14 s (48 k-points) and 14 s (200 k-points) on 4 vCPUs.", "Our DFT code, r²SCAN single point with band energies (16 atoms, 48 k-points, bands at 88 k-points): 10 s on 16 vCPUs (AMD EPYC).", "Our DFT code, r²SCAN single point with band energies, 2 runs (16 atoms): 13 s (48 k-points, bands at 26 k-points) and 14 s (108 k-points, bands at 4 k-points) on 4 vCPUs.", "Our DFT code, HSE06 single point with band energies (16 atoms, 75 k-points, bands at 2 k-points): 1.8 min on 16 vCPUs (AMD EPYC).", "Our DFT code, r²SCAN DFPT Γ-point phonons, permittivity and Born charges with their ground state (16 atoms, 120 k-points, further k-points of its own for the field's response): 1.9 min on 16 vCPUs (AMD EPYC).", "pydefect, finite-size charge corrections, 5 runs: 2 to 3 s each on 4 vCPUs (AMD EPYC), summing to 14 s.", "Its runs, timed or not, include those on the perfect crystal, and any on an element, but not those behind its hull of competing phases."]}}